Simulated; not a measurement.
{"formula": "TiCrPd14", "space_group": "P4/mmm", "property": "orbital make-up of the electronic states", "method": {"name": "r²SCAN, with Löwdin's projections of the states", "program": "our DFT code", "known_error": "In our tests on 61 crystals, our DFT code and VASP agreed within 0.05 eV on a centre and 1 point on a share nine times in ten, but another choice of orbitals often changes a share by 10 to 60% of itself, and typically moves a centre by 0.1 eV, or by 0.3 for an early metal's d and 0.7 for a metal's p."}, "notes": ["Our DFT code projects the states on free atoms' orbitals, made orthogonal by Löwdin's method, and our own script averages over energy, so counts and shares are approximate.", "A shell's centre is the mean energy of the middle 80% of its filled states, over all its element's atoms, and its marks are the means around their 10% and 90% points. Its count includes its share of the bonds, so a formally empty shell has one too.", "Energies are from the Fermi level, and states are counted down to −12 eV, or −17 for Ti 3d and Cr 3d. A shell may have gaps between its marks, so its centre is a mean and needn't be a level. Weight in a distant band can pull a mark far out, and the centre too.", "Densities of states are of both spins, and are converged to about 5%, except beside narrow peaks and in dips. Those at the Fermi level are averaged over about 0.1 eV, so beside a steep edge they take in its tail.", "The rest of the states lies in shells that aren't named, such as most elements' outer s, or in no orbital, as between the atoms. Most metals' empty p shells aren't projected on, so their neighbours' counts and shares take in part of that weight.", "The remaining notes are on the crystal's structure and ground state.", "r²SCAN puts the magnetic metals Cr, Fe and Co too low in energy beside many of their compounds, so one that has been made can seem unstable, most of all where that element is among its competing phases.", "r²SCAN can give a metal moments that are too large, or that the real one lacks, and can choose the wrong order."], "structure": {"cell": {"a": 5.518, "c": 7.796}, "sites": [["Ti", "1a", 0, 0, 0], ["Cr", "1c", 0.5, 0.5, 0], ["Pd", "1b", 0, 0, 0.5], ["Pd", "1d", 0.5, 0.5, 0.5], ["Pd", "2e", 0, 0.5, 0.5], ["Pd", "2f", 0, 0.5, 0], ["Pd", "8r", 0.2487, 0.2487, 0.2432]], "relaxed_in": "r²SCAN", "starting_structure": "a calculated one from the Alexandria database"}, "values": {"filled_shells": {"Ti 3d": {"electrons_per_atom": 2.6, "centre_eV": -2.66, "lower_mark_eV": -4.8, "upper_mark_eV": -0.6}, "Cr 3d": {"electrons_per_atom": 4.8, "centre_eV": -1.82, "lower_mark_eV": -4.4, "upper_mark_eV": -0.3}, "Pd 4d": {"electrons_per_atom": 9.3, "centre_eV": -2.69, "lower_mark_eV": -4.7, "upper_mark_eV": -0.6}}, "states_at_the_fermi_level_per_eV_per_atom": 1.12, "mean_states_per_eV_per_atom_in_ranges_from_the_fermi_level": {"−1.5 to 0 eV": 1.56, "−0.3 to 0 eV": 1.45, "0 to 0.3 eV": 0.8, "0 to 1.5 eV": 0.55}, "shares_at_the_fermi_level_percent": {"Pd 4d": 80, "Cr 3d": 9, "Ti 3d": 2, "the rest": 8}, "states_at_the_fermi_level_per_eV_per_atom_of_its_element": {"Ti 3d": 0.37, "Cr 3d": 1.69, "Pd 4d": 1.03}}, "ground_state": {"method": "r²SCAN", "program": "our DFT code", "energy_above_hull_meV_per_atom": 17, "magnetic_order": "antiferromagnetic"}, "notes_on_the_results": {"notes": ["Within 1.5 eV of the Fermi level the density of states, per eV and atom and averaged over about 0.1 eV, is highest (1.91) at the lower end of that range. Within 1.5 eV of the Fermi level it is lowest (0.34) at +0.50 eV."]}, "run_times": {"this_property": ["Our DFT code, r²SCAN single point with density of states (32 atoms, 147 k-points, 720-point k-mesh for the density of states, spin-polarised): 2.8 min on 16 vCPUs (Intel Xeon)."]}}